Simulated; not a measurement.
{"formula": "Cs2IrBrCl5", "space_group": "I4mm", "property": "orbital make-up of the electronic states", "method": {"name": "r²SCAN+rVV10, with Löwdin's projections of the states", "program": "our DFT code", "known_error": "In our tests on 61 crystals, our DFT code and VASP agreed within 0.05 eV on a centre and 1 point on a share nine times in ten, but another choice of orbitals often changes a share by 10 to 60% of itself, and typically moves a centre by 0.1 eV, or by 0.3 for an early metal's d and 0.7 for a metal's p."}, "notes": ["Our DFT code projects the states on free atoms' orbitals, made orthogonal by Löwdin's method, and our own script averages over energy, so counts and shares are approximate.", "The values leave out spin–orbit coupling.", "The remaining notes are on the crystal's structure and ground state.", "Without a U, the gap in r²SCAN+rVV10 of a compound with moments on an open d shell can be several times too narrow.", "The magnetic orders were compared without spin–orbit coupling, which is strong on Ir, and can change which is lowest.", "r²SCAN+rVV10 can choose the wrong magnetic order, or give one to a crystal that really has none."], "caution": "The crystal's structure or ground state is in some doubt; see the notes after the results.", "structure": {"cell": {"a": 7.3, "c": 9.933}, "sites": [["Cs", "4b", 0, 0.5, 0], ["Ir", "2a", 0, 0, 0.2494], ["Br", "2a", 0, 0, 0.001], ["Cl", "2a", 0, 0, 0.4848], ["Cl", "8c", 0.2266, 0.2266, 0.2498]], "relaxed_in": "r²SCAN+rVV10", "starting_structure": "a calculated one from the Alexandria database"}, "values": {"filled_shells": null, "shares_of_the_band_edges_percent": null}, "ground_state": {"method": "r²SCAN+rVV10", "program": "our DFT code", "energy_above_hull_meV_per_atom": 0, "magnetic_order": "antiferromagnetic", "kind_of_order_is_decided_in_this_method": false}, "notes_on_the_results": {"notes": ["A run for this analysis departs from the ground state's: the bands overlap by at least 0.14 eV where they had a gap of 0.19, though this report still divides filled states from empty ones at the valence-band top. So one of the two isn't converged, or they are in different states. For that reason its figures, which follow, don't count as the crystal's values. Filled states per atom, of the shells that this analysis covers, with their centre, and in brackets their mean energies around the 10% and the 90% mark: Cs 5p, 6.0 electrons at −6.80 eV (−6.94 to −6.17); Ir 5d, 7.5 electrons at −2.88 eV (−4.97 to −0.16); Br 4p, 5.4 electrons at −2.17 eV (−4.61 to −0.86); Cl 3p, 5.5 electrons at −2.55 eV (−4.86 to −1.02). Energies are from the valence-band top, and states are counted down to −12 eV, or −17 for Cs 5p, Br 4p and Cl 3p. A shell may have gaps between its marks, and a little weight in a distant band can pull either one far out.", "A run for this analysis departs from the ground state's: the bands overlap by at least 0.14 eV where they had a gap of 0.19, though this report still divides filled states from empty ones at the valence-band top. So one of the two isn't converged, or they are in different states. For that reason its figures, which follow, don't count as the crystal's values. States within 0.3 eV of the valence-band top: 56% Ir 5d, 34% Cl 3p and 7% Br 4p. The highest filled state itself is 55% Ir 5d, 30% Cl 3p and 13% Br 4p. States within 0.3 eV of the conduction-band bottom: 56% Ir 5d, 31% Cl 3p and 12% Br 4p. The lowest empty state itself is 57% Ir 5d, 29% Cl 3p and 12% Br 4p. The analysis covers only Ir 5d, Br 4p and Cl 3p, so any other shell, such as the s of Cs and Ir, counts among the other orbitals, however large its part.", "The remaining notes are on the crystal's structure and ground state.", "The magnetic order is undecided, since the lowest states are too close to rank with confidence.", "In its magnetic order, a distortion strains the crystal by up to 0.4%, which is averaged out in the structure that is given.", "Spin–orbit coupling takes the ground state's largest spin moment from 0.55 to 0.31 μB."]}, "run_times": {"this_property": ["Our DFT code, r²SCAN+rVV10 single point with density of states, 2 runs (18 atoms, 405-point k-mesh for the density of states, spin-polarised): 2.9 min (196 k-points) and 3.8 min (75 k-points) on 16 vCPUs."]}}